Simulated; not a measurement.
{"material": "amorphous Ba₃₉Al₃₄Si₂₇ oxide", "family": "silicate glasses and oxynitrides", "design": {"base": "Si", "second": "Ba", "second_percent": 39, "third": "Al", "third_percent": 34, "fourth": null, "fourth_percent": 0, "nitrogen": 0}, "nominal_atomic_percent": {"Al": 13.93, "Ba": 15.98, "O": 59.02, "Si": 11.07}, "method": "One cell of this glass, which learned potentials quenched from the melt and DFT then relaxed. One cell's values scatter about the glass's. Springs kept the hot anions from pairing. So fast a quench leaves more disorder than a real glass has, and the composition may really crystallise or unmix. VASP then calculated the cells in r²SCAN+rVV10 at one k-point, without spin. A cell counts as relaxed if no force is over 0.15 eV/Å. A learned potential proposes how the ions follow a strain or a field, and directions in which it slides are pinned. That can leave one cell's modulus a fifth too high. The moduli are Voigt's averages, an upper bound. Neighbours are counted within 1.32 times the cation's usual distance to its three nearest anions, and their means are over the cations. The mean bond length averages each kind of bond's median. The formation energy is from the elements' crystals and molecules, whose runs had their own cutoff and k-meshes, with no correction. The electrons' responses are plain r²SCAN's. The spectrum is of independent electrons on a finer mesh, with the empty bands raised by HSE06's shift. Tauc's line is fitted where α is 30,000 to 200,000 per cm, and no gap is given where it ends well below the cells' lowest transitions. The index is at 633 nm, from ε∞ in a finite field, with that spectrum's dispersion.", "check_against_measurements": {"summary": "Against measurements on dense films and bulk glasses of oxides and oxynitrides, this method's mean error, and its root-mean-square error in a change, were: density 1% low and 5% (45 cases); Young's modulus 18% low and 21% (29 cases); index 1% high and 3% (34 cases); dielectric constant κ 3% low and 37% (76 cases); Tauc gap 13% low and 23% (31 cases, and 1 with no value). Over amorphous materials of all sorts, they were 1% high and 2% for 50 bond lengths, and 1% high and 13% for 53 coordination numbers. No formation energy or thermal conductivity was compared.", "properties": {"density": {"bar": "met", "least_change_taken_as_resolved": "12%"}, "Young's modulus": {"bar": "missed, with an error in a change of 21% (23% among films), against a bar of 11% and 64% for predicting no change", "least_change_taken_as_resolved": "26%"}, "refractive index": {"bar": "missed, with an error in a change of 4.1% among films, against a bar of 3.5% and 19% for predicting no change", "least_change_taken_as_resolved": "7%"}, "dielectric constant κ": {"bar": "missed, with an error in a change of 37% (45% among films), against a bar of 15% and 90% for predicting no change", "least_change_taken_as_resolved": "45%"}, "Tauc gap": {"bar": "missed, with an error in a change of 23%, against a bar of 9% and 39% for predicting no change", "least_change_taken_as_resolved": "26%"}, "mean bond length": {"bar": "missed, with an error in a change of 2.7% among films, against a bar of 2% and 22% for predicting no change", "least_change_taken_as_resolved": "4%"}, "mean coordination number": {"bar": "missed, with an error in a change of 13% (15% among films), against a bar of 10% and 69% for predicting no change", "least_change_taken_as_resolved": "17%"}}}, "atoms_in_the_cell": {"Al": 14, "Ba": 16, "O": 59, "Si": 11}, "density_g_per_cm3": 4.079, "youngs_modulus_gpa": 64.467, "mean_coordination": 5.341, "mean_bond_length_angstrom": 2.285, "formation_energy_ev_per_atom": -3.234, "static_dielectric_constant": 10.732, "refractive_index": 1.688, "tauc_gap_ev": 5.813, "bulk_modulus_gpa": 53.599, "shear_modulus_gpa": 24.804, "electronic_dielectric_constant": 2.796, "hse06_gap_between_levels_at_gamma_ev": 5.112, "failures": [], "structure_from_the_learned_potential": {"cubic_cell_side_angstrom": 11.646, "positions_angstrom": {"Al": [[5.676, 0.238, 10.164], [4.57, 9.201, 3.095], [8.851, 3.749, 2.455], [8.404, 0.917, 4.023], [8.54, 0.02, 9.356], [9.579, 10.936, 6.59], [10.569, 5.681, 2.79], [4.417, 2.129, 8.237], [8.024, 6.513, 2.998], [0.219, 10.228, 6.003], [11.4, 8.294, 10.409], [5.773, 4.683, 1.853], [7.193, 2.783, 9.099], [0.315, 5.721, 8.274]], "Ba": [[10.701, 2.63, 6.55], [8.78, 6.221, 11.472], [10.47, 2.758, 10.75], [2.951, 1.758, 0.485], [4.318, 6.218, 8.574], [2.833, 9.533, 11.517], [11.277, 1.086, 2.633], [8.301, 10.088, 1.014], [6.758, 4.055, 5.545], [1.935, 5.569, 0.939], [6.12, 11.147, 6.234], [7.378, 8.591, 9.0], [1.647, 0.108, 8.649], [0.046, 8.717, 2.549], [2.022, 5.384, 5.143], [9.6, 6.97, 6.0]], "O": [[11.215, 11.624, 6.895], [4.687, 8.586, 1.448], [1.384, 3.613, 11.065], [1.221, 2.146, 5.201], [0.296, 9.999, 10.195], [8.62, 10.589, 7.985], [2.875, 8.603, 9.12], [0.799, 10.643, 4.402], [6.553, 8.612, 6.464], [9.081, 11.438, 2.928], [5.432, 10.74, 3.104], [8.464, 1.654, 8.748], [10.285, 9.48, 5.803], [4.217, 11.527, 10.976], [5.168, 4.173, 3.397], [0.4, 7.511, 8.789], [9.679, 8.315, 10.641], [8.626, 0.435, 5.688], [0.616, 0.73, 11.238], [8.752, 4.219, 7.134], [1.828, 4.977, 8.871], [8.495, 6.514, 8.378], [8.063, 4.22, 9.693], [3.735, 2.859, 4.949], [4.887, 6.007, 1.183], [3.094, 0.206, 4.86], [3.29, 2.791, 9.436], [5.009, 8.138, 4.358], [5.245, 0.597, 8.504], [7.288, 6.841, 4.57], [9.071, 2.507, 3.688], [6.456, 0.82, 1.356], [9.835, 0.031, 10.545], [5.988, 7.52, 10.954], [9.6, 7.151, 2.352], [7.064, 7.514, 1.756], [11.607, 5.4, 6.614], [5.81, 3.208, 8.053], [9.254, 5.177, 3.86], [2.714, 3.613, 2.539], [8.264, 2.718, 0.956], [0.711, 7.676, 0.104], [5.362, 6.204, 6.237], [10.941, 10.541, 0.992], [5.622, 3.301, 0.832], [1.332, 9.484, 7.11], [3.24, 1.598, 7.033], [0.681, 2.555, 8.723], [4.426, 1.623, 2.754], [2.353, 7.007, 7.085], [7.475, 4.965, 2.166], [6.516, 1.895, 10.597], [2.878, 9.561, 3.327], [10.509, 5.014, 9.141], [6.631, 1.191, 4.042], [7.161, 10.964, 10.256], [1.976, 0.147, 2.353], [0.531, 6.153, 3.163], [10.324, 4.377, 1.595]], "Si": [[5.721, 0.642, 2.825], [11.244, 11.121, 11.174], [2.248, 11.005, 3.709], [1.773, 3.461, 9.494], [2.703, 1.689, 5.512], [1.795, 8.196, 7.998], [8.955, 4.994, 8.52], [5.678, 7.418, 0.88], [3.967, 3.09, 3.35], [6.788, 2.232, 0.549], [6.01, 7.47, 5.442]]}}, "structure_relaxed_by_dft": {"cubic_cell_side_angstrom": 11.594, "positions_angstrom": {"Al": [[5.636, 0.231, 10.101], [4.555, 9.134, 3.029], [8.818, 3.721, 2.451], [8.364, 0.885, 4.021], [8.51, 0.022, 9.325], [9.528, 10.887, 6.567], [10.539, 5.651, 2.797], [4.414, 2.112, 8.173], [7.967, 6.467, 3.006], [0.235, 10.21, 6.004], [11.321, 8.268, 10.365], [5.722, 4.665, 1.842], [7.181, 2.773, 9.033], [0.351, 5.722, 8.229]], "Ba": [[10.709, 2.645, 6.509], [8.72, 6.184, 11.429], [10.439, 2.765, 10.696], [2.948, 1.799, 0.465], [4.368, 6.184, 8.536], [2.675, 9.605, 0.016], [11.269, 1.113, 2.644], [8.256, 10.039, 1.004], [6.761, 3.981, 5.473], [1.924, 5.606, 0.954], [5.962, 11.001, 6.13], [7.321, 8.571, 8.965], [1.701, 0.098, 8.662], [11.54, 8.722, 2.64], [2.161, 5.488, 5.134], [9.6, 6.919, 5.959]], "O": [[11.153, 11.593, 6.879], [4.664, 8.569, 1.365], [1.387, 3.645, 11.005], [1.196, 1.989, 5.094], [0.253, 9.968, 10.13], [8.628, 10.51, 7.988], [2.85, 8.639, 9.188], [0.833, 10.603, 4.405], [6.372, 8.48, 6.495], [9.06, 11.347, 2.941], [5.396, 10.681, 3.071], [8.467, 1.655, 8.715], [10.259, 9.442, 5.76], [4.169, 11.488, 10.909], [5.104, 4.172, 3.38], [0.412, 7.496, 8.762], [9.596, 8.289, 10.599], [8.52, 0.399, 5.686], [0.635, 0.736, 11.184], [8.738, 4.212, 7.078], [1.871, 4.984, 8.811], [8.449, 6.503, 8.313], [8.039, 4.209, 9.641], [3.68, 2.847, 4.931], [4.816, 5.984, 1.188], [3.163, 0.156, 4.824], [3.302, 2.785, 9.381], [4.98, 8.058, 4.28], [5.23, 0.571, 8.428], [7.248, 6.774, 4.59], [9.04, 2.47, 3.675], [6.416, 0.812, 1.325], [9.764, 0.059, 10.555], [6.026, 7.382, 10.89], [9.536, 7.107, 2.368], [7.005, 7.469, 1.774], [0.035, 5.412, 6.559], [5.803, 3.192, 7.986], [9.214, 5.119, 3.85], [2.652, 3.603, 2.52], [8.228, 2.711, 0.94], [0.667, 7.668, 0.131], [5.222, 6.065, 6.116], [10.933, 10.499, 1.007], [5.579, 3.296, 0.804], [1.358, 9.48, 7.109], [3.212, 1.571, 6.995], [0.7, 2.564, 8.666], [4.391, 1.627, 2.736], [2.425, 7.047, 7.106], [7.425, 4.922, 2.172], [6.479, 1.892, 10.516], [2.86, 9.468, 3.276], [10.484, 5.02, 9.084], [6.595, 1.187, 4.011], [7.124, 10.921, 10.221], [2.009, 0.125, 2.319], [0.538, 6.167, 3.194], [10.295, 4.354, 1.591]], "Si": [[5.682, 0.641, 2.794], [11.186, 11.088, 11.133], [2.269, 10.929, 3.68], [1.793, 3.473, 9.439], [2.692, 1.63, 5.468], [1.821, 8.21, 8.027], [8.926, 4.989, 8.467], [5.644, 7.368, 0.858], [3.909, 3.085, 3.334], [6.75, 2.226, 0.519], [5.915, 7.359, 5.407]]}}, "run_times": ["melt and quench on the learned potential PET-MAD-S 1.6 (with VASP's single points, to correct its pressure), 6 runs (100 atoms): 5,458 to 8,655 s each on 4 vCPUs (AMD EPYC).", "r²SCAN+rVV10 relaxation in VASP, 6 runs (100 atoms): 306 to 1,330 s each on 16 vCPUs (AMD EPYC, Intel Xeon).", "r²SCAN response to a field in VASP, 4 runs (100 atoms): 1,039 to 2,629 s each on 16 vCPUs (AMD EPYC).", "r²SCAN+rVV10 force constants in VASP, 4 runs (100 atoms): 599 to 977 s each on 16 vCPUs (AMD EPYC, Intel Xeon).", "r²SCAN+rVV10 elastic constants in VASP, 6 runs (100 atoms): 780 to 2,576 s each on 16 vCPUs (AMD EPYC, Intel Xeon).", "HSE06 levels in VASP, 4 runs (100 atoms): 219 to 273 s each on 16 vCPUs (AMD EPYC, Intel Xeon).", "r²SCAN optical spectrum in VASP, 4 runs (100 atoms): 598 to 1,047 s each on 16 vCPUs (AMD EPYC, Intel Xeon)."]}